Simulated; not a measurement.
{"material": "amorphous Sb₃₆Ge₂₄Te₂₆S₁₄", "family": "infrared chalcogenide glasses", "design": {"base": "Sb", "second": "Te", "second_percent": 26, "third": "S", "third_percent": 14, "fourth": "Ge", "fourth_percent": 24}, "nominal_atomic_percent": {"Ge": 24.0, "S": 14.0, "Sb": 36.0, "Te": 26.0}, "method": "One cell of this glass, which learned potentials quenched from the melt and DFT then relaxed. One cell's values scatter about the glass's. The melts were cooled under a load, which was chosen to bring six trial glasses near their measured densities. So fast a quench leaves more disorder than a real glass has, and the composition may really crystallise or unmix. The cells were relaxed in r²SCAN+rVV10 at one k-point, without spin, first by VASP and then more tightly by our DFT code, which moved this cell's atoms by up to 0.07 Å. The density, the neighbours, the spectrum and HSE06's levels are our DFT code's, of the cells as it left them. The moduli, the formation energy and any dielectric constant are VASP's, of the cells as VASP had left them. A cell counts as relaxed if no force is over 0.15 eV/Å. A learned potential proposes how the ions follow a strain or a field, and directions in which it slides are pinned. That can leave one cell's modulus a fifth too high. The moduli are Voigt's averages, an upper bound. Neighbours are counted within 0.4 Å of the sum of their covalent radii but not across four-membered rings, and their means are over the atoms. The mean bond length averages each kind of bond's median. The formation energy is from the elements' crystals and molecules, whose runs had their own cutoff and k-meshes, with no correction. The electrons' responses are plain r²SCAN's. The spectrum is our DFT code's, of independent electrons on a 2×2×2 mesh, with the empty bands raised by HSE06's shift. Tauc's line is fitted where α is 100,000 to 400,000 per cm. The index is at 1550 nm, from that spectrum alone. The index leaves out the defects' absorption, below the Tauc gap or under 0.25 eV in r²SCAN. A nearly gapless cell's index can be a fifth from the others'. In plain r²SCAN this cell's gap is 0.32 eV at Γ, but 0.09 eV on the spectrum's mesh, so a gap at Γ overstates its band gap.", "check_against_measurements": {"summary": "Against measurements on chalcogenide films and glasses, this method's mean error, and its root-mean-square error in a change, were: density 3% low and 4% (32 cases, and 1 with no value); Young's modulus 14% low and 20% (32 cases); index 7% high and 11% (18 cases); dielectric constant κ 4% high and 24% (8 cases, and 2 with no value); Tauc gap 22% low and 29% (27 cases). Over amorphous materials of all sorts, they were 1% high and 2% for 50 bond lengths, and 1% high and 13% for 53 coordination numbers. Between like materials the Tauc gap did no better than predicting no change. There were too few cases to judge dielectric constant κ. No formation energy or thermal conductivity was compared. The check didn't have our DFT code's relaxation, spectra and levels, so the errors with those are untested.", "properties": {"density": {"bar": "met", "least_change_taken_as_resolved": "10%"}, "Young's modulus": {"bar": "missed, with an error in a change of 20%, against a bar of 13% and 44% for predicting no change", "least_change_taken_as_resolved": "22%"}, "refractive index": {"bar": "missed, with an error in a change of 11%, against a bar of 3.5% and 22% for predicting no change", "least_change_taken_as_resolved": "13%"}, "mean bond length": {"bar": "missed, with an error in a change of 2.7% among films, against a bar of 2% and 22% for predicting no change", "least_change_taken_as_resolved": "4%"}, "mean coordination number": {"bar": "missed, with an error in a change of 13% (15% among films), against a bar of 10% and 69% for predicting no change", "least_change_taken_as_resolved": "17%"}}, "failed": {"Tauc gap, between like materials": "an error in a change of 29%, against a bar of 9% and 24% for predicting no change"}}, "atoms_in_the_cell": {"Ge": 24, "S": 14, "Sb": 36, "Te": 26}, "density_g_per_cm3": 5.526, "youngs_modulus_gpa": null, "mean_coordination": 2.86, "mean_bond_length_angstrom": 2.705, "formation_energy_ev_per_atom": 0.012, "refractive_index": 5.464, "bulk_modulus_gpa": null, "shear_modulus_gpa": null, "hse06_gap_between_levels_at_gamma_ev": 0.476, "failures": ["It gave no response to a field. As VASP had left it, its Born charges missed their sum rule by over 0.1 e an atom, as a stalled run's can, and it is left out."], "structure_from_the_learned_potential": {"cubic_cell_side_angstrom": 14.315, "positions_angstrom": {"Ge": [[7.442, 6.062, 8.964], [3.949, 4.55, 2.479], [5.853, 12.477, 13.067], [1.621, 11.296, 2.283], [12.093, 5.618, 1.689], [6.413, 7.91, 7.774], [8.165, 9.96, 0.415], [4.979, 4.591, 6.142], [9.815, 1.294, 10.734], [5.22, 9.188, 12.078], [0.244, 3.839, 10.122], [11.225, 4.176, 8.658], [12.216, 0.725, 10.486], [4.196, 12.401, 10.127], [11.25, 5.18, 12.731], [9.618, 10.903, 6.766], [12.909, 13.048, 13.212], [6.66, 4.027, 7.889], [13.062, 10.03, 4.344], [0.214, 4.576, 3.742], [11.1, 9.831, 2.721], [5.062, 10.832, 5.124], [12.834, 2.071, 5.871], [1.36, 7.383, 2.023]], "S": [[9.637, 6.207, 8.4], [11.894, 2.646, 3.798], [12.619, 6.642, 13.975], [13.074, 0.91, 12.542], [8.826, 4.722, 5.17], [9.532, 11.107, 3.752], [13.259, 2.237, 9.141], [5.8, 10.966, 2.946], [9.314, 3.485, 10.757], [13.6, 6.884, 3.013], [5.959, 13.599, 11.077], [2.351, 5.715, 3.628], [7.295, 10.468, 12.681], [3.973, 11.177, 12.328]], "Sb": [[10.679, 13.729, 7.003], [1.615, 5.138, 8.254], [10.886, 8.285, 9.748], [4.366, 8.44, 0.42], [0.582, 13.756, 8.141], [3.883, 12.355, 1.29], [7.721, 2.762, 3.054], [6.794, 11.972, 6.788], [3.1, 2.827, 7.043], [10.79, 9.605, 0.055], [2.902, 2.141, 1.913], [8.827, 2.853, 6.903], [7.274, 3.497, 12.257], [0.352, 13.635, 2.782], [3.602, 5.085, 10.531], [0.714, 7.997, 9.433], [10.372, 1.074, 2.757], [6.632, 0.779, 1.245], [1.897, 3.303, 12.123], [10.859, 11.683, 12.275], [1.057, 11.164, 6.996], [6.618, 1.554, 5.429], [7.908, 12.08, 2.179], [10.194, 6.742, 5.709], [10.669, 2.345, 0.089], [12.427, 12.73, 9.223], [6.875, 6.315, 11.546], [8.295, 13.719, 4.904], [4.546, 8.308, 4.41], [6.205, 5.167, 3.784], [6.152, 10.099, 9.272], [3.025, 12.597, 5.402], [0.883, 11.811, 12.601], [1.022, 5.585, 13.853], [4.063, 7.018, 6.929], [4.632, 0.146, 3.196]], "Te": [[2.849, 9.774, 8.703], [9.049, 10.482, 9.437], [12.831, 4.795, 6.519], [8.518, 0.139, 8.803], [4.6, 13.833, 7.414], [1.972, 14.052, 10.577], [9.53, 7.32, 12.14], [2.221, 7.64, 11.739], [1.793, 9.264, 4.099], [12.775, 5.768, 10.445], [7.852, 8.534, 5.685], [12.238, 13.134, 1.443], [10.053, 7.373, 2.773], [11.922, 9.393, 6.719], [8.762, 4.426, 0.381], [12.847, 9.737, 11.415], [14.295, 3.441, 1.236], [13.113, 12.662, 5.066], [5.376, 2.69, 9.691], [4.103, 5.609, 0.012], [9.005, 0.399, 13.063], [0.264, 9.95, 0.525], [4.755, 2.111, 13.943], [6.984, 7.774, 1.176], [1.367, 2.098, 4.908], [1.859, 13.92, 14.273]]}}, "structure_relaxed_by_dft": {"cubic_cell_side_angstrom": 14.379, "positions_angstrom": {"Ge": [[7.297, 5.98, 9.13], [3.896, 4.529, 2.536], [5.797, 12.698, 13.219], [1.618, 11.22, 2.297], [12.003, 5.602, 1.784], [6.424, 7.92, 7.89], [8.205, 10.142, 0.6], [4.879, 4.726, 6.171], [10.026, 1.242, 10.723], [5.383, 9.338, 12.205], [0.259, 3.805, 10.045], [10.94, 4.197, 8.916], [12.441, 0.711, 10.563], [4.332, 12.509, 10.253], [11.211, 5.474, 12.996], [9.865, 10.987, 6.98], [12.976, 13.22, 13.296], [6.601, 4.027, 7.843], [13.105, 10.066, 4.37], [0.156, 4.46, 3.692], [11.189, 9.855, 2.629], [5.083, 10.844, 5.101], [12.951, 1.945, 5.825], [1.142, 7.273, 2.179]], "S": [[9.511, 6.174, 8.582], [11.932, 2.852, 3.888], [12.501, 6.893, 14.326], [13.236, 1.022, 12.632], [8.851, 4.657, 5.068], [9.647, 11.091, 3.764], [13.338, 2.198, 9.129], [5.962, 10.888, 3.005], [9.494, 3.421, 10.741], [13.532, 6.705, 3.265], [6.13, 13.709, 11.229], [2.304, 5.665, 3.73], [7.251, 10.757, 12.975], [3.988, 11.264, 12.375]], "Sb": [[10.966, 13.596, 7.275], [1.232, 5.021, 7.857], [10.991, 8.172, 9.994], [4.458, 8.62, 0.425], [0.747, 13.96, 8.087], [3.912, 12.248, 1.272], [7.611, 2.813, 2.867], [6.902, 11.927, 6.773], [2.989, 2.873, 6.946], [10.798, 9.815, 14.252], [2.785, 2.128, 1.964], [8.771, 2.872, 6.825], [6.971, 3.156, 12.049], [0.388, 13.589, 2.816], [3.802, 5.128, 10.309], [0.68, 8.267, 9.646], [10.266, 1.45, 2.782], [6.577, 0.785, 1.038], [2.122, 3.416, 11.963], [10.637, 12.257, 12.505], [1.17, 11.314, 7.026], [6.626, 1.484, 5.289], [7.946, 12.284, 2.434], [10.105, 6.76, 5.73], [10.751, 2.64, 0.087], [12.856, 12.756, 9.375], [6.348, 5.955, 11.64], [8.444, 13.781, 5.013], [4.44, 8.304, 4.441], [6.165, 5.278, 3.81], [6.39, 10.183, 9.328], [3.131, 12.678, 5.414], [0.816, 11.88, 12.571], [1.141, 5.647, 13.625], [4.006, 7.168, 7.047], [4.673, 0.096, 3.05]], "Te": [[2.689, 10.254, 9.132], [9.242, 10.468, 9.645], [13.197, 4.607, 6.44], [8.684, 0.025, 8.866], [4.829, 13.808, 7.394], [2.114, 14.16, 10.547], [9.415, 7.452, 12.232], [2.632, 7.631, 11.548], [1.64, 9.214, 4.173], [12.791, 5.634, 10.627], [7.787, 8.376, 5.706], [12.345, 13.285, 1.457], [10.072, 7.397, 2.855], [12.019, 9.371, 6.746], [8.549, 4.356, 0.227], [13.208, 9.482, 11.481], [0.092, 3.604, 1.001], [13.104, 12.686, 5.0], [5.374, 2.479, 9.568], [3.98, 5.744, 0.088], [9.277, 0.389, 13.128], [0.416, 9.918, 0.381], [4.73, 2.259, 13.825], [7.034, 7.796, 1.103], [1.454, 1.884, 4.78], [1.933, 13.863, 14.342]]}}, "structure_as_vasp_had_left_it": {"cubic_cell_side_angstrom": 14.382, "positions_angstrom": {"Ge": [[7.323, 5.991, 9.113], [3.894, 4.533, 2.532], [5.782, 12.692, 13.239], [1.607, 11.209, 2.303], [12.002, 5.578, 1.765], [6.429, 7.923, 7.873], [8.193, 10.143, 0.6], [4.884, 4.708, 6.167], [10.009, 1.239, 10.727], [5.357, 9.332, 12.194], [0.248, 3.789, 10.071], [11.002, 4.2, 8.888], [12.421, 0.696, 10.57], [4.322, 12.53, 10.267], [11.182, 5.437, 12.946], [9.867, 10.97, 6.994], [12.978, 13.214, 13.305], [6.619, 4.026, 7.839], [13.098, 10.068, 4.397], [0.162, 4.47, 3.707], [11.2, 9.859, 2.611], [5.062, 10.852, 5.117], [12.963, 1.977, 5.852], [1.137, 7.284, 2.168]], "S": [[9.536, 6.187, 8.546], [11.944, 2.874, 3.905], [12.489, 6.844, 14.285], [13.231, 1.016, 12.638], [8.851, 4.667, 5.066], [9.657, 11.094, 3.754], [13.289, 2.211, 9.136], [5.968, 10.865, 3.026], [9.489, 3.427, 10.722], [13.522, 6.712, 3.238], [6.125, 13.72, 11.255], [2.311, 5.675, 3.735], [7.236, 10.757, 12.974], [3.97, 11.264, 12.381]], "Sb": [[10.963, 13.602, 7.275], [1.279, 5.011, 7.909], [10.96, 8.168, 9.966], [4.443, 8.627, 0.419], [0.753, 13.999, 8.102], [3.924, 12.223, 1.292], [7.611, 2.806, 2.861], [6.897, 11.927, 6.782], [3.002, 2.845, 6.958], [10.787, 9.807, 14.232], [2.791, 2.126, 1.949], [8.801, 2.874, 6.83], [7.023, 3.186, 12.064], [0.39, 13.594, 2.804], [3.818, 5.103, 10.319], [0.682, 8.281, 9.623], [10.27, 1.453, 2.822], [6.59, 0.756, 1.029], [2.13, 3.406, 11.991], [10.646, 12.245, 12.486], [1.166, 11.347, 7.022], [6.638, 1.483, 5.298], [7.934, 12.291, 2.44], [10.115, 6.769, 5.703], [10.781, 2.607, 0.11], [12.866, 12.746, 9.371], [6.406, 5.997, 11.64], [8.465, 13.78, 5.013], [4.422, 8.306, 4.436], [6.168, 5.285, 3.806], [6.348, 10.184, 9.316], [3.132, 12.722, 5.405], [0.811, 11.866, 12.568], [1.145, 5.663, 13.628], [4.007, 7.152, 7.045], [4.69, 0.083, 3.064]], "Te": [[2.712, 10.264, 9.11], [9.21, 10.473, 9.659], [13.215, 4.648, 6.467], [8.661, 0.045, 8.856], [4.835, 13.82, 7.412], [2.09, 14.166, 10.584], [9.388, 7.461, 12.229], [2.621, 7.631, 11.541], [1.605, 9.208, 4.192], [12.808, 5.677, 10.596], [7.797, 8.409, 5.693], [12.334, 13.275, 1.464], [10.07, 7.394, 2.823], [12.043, 9.364, 6.793], [8.598, 4.356, 0.248], [13.199, 9.5, 11.461], [0.115, 3.597, 1.019], [13.105, 12.697, 5.017], [5.406, 2.487, 9.586], [3.987, 5.746, 0.076], [9.274, 0.378, 13.139], [0.397, 9.901, 0.387], [4.747, 2.287, 13.846], [7.023, 7.789, 1.096], [1.437, 1.897, 4.788], [1.935, 13.847, 14.362]]}}, "notes_on_the_results": {"why_null": "Values of youngs_modulus_gpa, bulk_modulus_gpa and shear_modulus_gpa that aren't known to be sound are left out."}, "run_times": ["melt and quench on a learned NEP in LAMMPS, and an anneal on PET-MAD-S 1.6, 6 runs (100 atoms): 1,140 to 1,250 s each on 4 vCPUs (AMD EPYC).", "r²SCAN+rVV10 relaxation in our DFT code, 6 runs (100 atoms): 100 to 135 s each on 8 vCPUs (AMD EPYC).", "r²SCAN optical spectrum and HSE06 levels in our DFT code, 6 runs (100 atoms): 89 to 188 s each on 16 vCPUs (AMD EPYC, Intel Xeon)."]}